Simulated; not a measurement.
{"formula": "MgCd4S5", "space_group": "I-4", "property": "self-trapping of a carrier as a small polaron", "of": {"carrier": "electron"}, "method": {"name": "r²SCAN+rVV10 supercell at one k-point, searched from several distortions in PBEsol, with the carrier's self-interaction avoided by taking its energy from an orbital of the distorted, neutral cell and its forces from a run with a twentieth of it", "program": "VASP 6.6.1, with our DFT code for the permittivities", "known_error": "In 34 cases in oxides and halides, of which only three were free holes, it agreed with measurement on whether a carrier traps itself."}, "notes": ["A starting distortion around a single atom was calculated for Cd, and for no other element.", "The remaining notes are on the crystal's structure and ground state.", "The gap in r²SCAN+rVV10 is typically 20 to 30% too narrow, by our tests."], "values": {"trapping_energy_eV": 0.0}, "structure": {"cell": {"a": 9.181, "c": 5.81}, "sites": [["Mg", "2a", 0, 0, 0], ["Cd", "8g", 0.1005, 0.2981, 0.5008], ["S", "2c", 0, 0.5, 0.25], ["S", "8g", 0.0966, 0.8053, 0.7585]], "relaxed_in": "r²SCAN+rVV10", "starting_structure": "a calculated one, made by putting other elements into a structure from the Materials Project or the Crystallography Open Database and relaxing it with the learned potential PET-OMat"}, "ground_state": {"method": "r²SCAN+rVV10", "program": "our DFT code", "energy_above_hull_meV_per_atom": 14, "magnetic_order": "none"}, "notes_on_the_results": {"notes": ["The supercell has 50 atoms, and its images lie 10.9 Å apart. In that cell, at one mean-value k-point, away from Γ, VASP relaxed two starting distortions with PBEsol, in which none bound the electron, and then the likeliest of them with r²SCAN+rVV10. In r²SCAN+rVV10, at that k-point, the undistorted cell's lowest empty orbital is 58% on S and 40% on Cd, counting only what lies within spheres about the atoms, which would miss much of it if it is s-like.", "No self-trapped electron was found. From the likeliest starting structure it spread too far to count as localised in both functionals, even when the forces that it exerts on the atoms were artificially increased. So the trapping energy is given as 0. A large polaron, wider than the cell, isn't ruled out."]}, "run_times": {"this_property": ["Our DFT code, r²SCAN single point, 2 runs (10 atoms): 8 s (45 k-points) and 16 s (160 k-points) on 4 vCPUs (AMD EPYC).", "Our DFT code, r²SCAN single point with band energies, 2 runs (10 atoms, 45 k-points): 8 s (bands at 3 k-points) and 15 s (bands at 42 k-points) on 4 vCPUs (AMD EPYC).", "Our DFT code, r²SCAN DFPT Γ-point phonons, permittivity and Born charges with their ground state (10 atoms, 81 k-points, further k-points of its own for the field's response): 50 s on 16 vCPUs (AMD EPYC)."]}}